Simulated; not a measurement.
{"formula": "MnCoGe", "space_group": "P3m1", "property": "thermal expansion", "method": {"name": "the quasi-harmonic approximation to first order (Grüneisen's relation), by finite displacements in r²SCAN", "program": "The DFT code for the forces and stresses, with our own scripts for the phonons and their sums", "known_error": "In our test of r²SCAN on 24 metals, mostly elements, the mean coefficient near 300 K was typically 10% from the measured one, and nine in ten were within 27%, while along an axis r²SCAN and PBEsol differed by up to 7 × 10⁻⁶/K in seven metals, and by 17 in a layered one."}, "notes": ["The phonons are frozen waves at 2 special wavevectors, in supercells of up to 24 atoms, with the crystal pulled and pushed by up to 0.8%.", "The modes and the stiffness are kept as at 0 K, so above 300 K a real crystal's coefficient usually rises further than these do.", "The full quasi-harmonic approximation, which lets the crystal soften as it swells, is no surer than the first order. Here the full approximation takes each frequency as a straight line in the strain. In our test on seven cubic crystals, a fifth to a third of its rise over the first-order value came from that simplification.", "The listed modes are at the volume of 0 K, and their Grüneisen parameters are for pressure from all sides. A single mode's is less sure than a group's, above all at a low frequency.", "In a metal the axes are much less sure than their mean.", "Left out are defects, melting and other changes of phase, and any anharmonicity beyond the modes' shift with strain.", "The spins are held in their order of 0 K at every temperature, so the change of volume as that order is lost, as in Invar, is left out too, as is their heat capacity.", "Heat's excitation of an ion's low-lying d or f levels isn't calculated, so where such levels are unequally filled the axes can be far off.", "In our test of r²SCAN on magnetic metals, the mean coefficient was 1% too high for Fe, 18% too high for Co, 19% too low for Ni (against values from memory), and 2.4 times the measured one for Cr, which is near its Néel point.", "A mean coefficient is over the directions, and at one temperature unless a range is named. The bulk moduli are Reuss's bound. Those at 0 and 300 K are the static lattice's at those temperatures' volumes, so they have only the softening that comes from swelling. The modes are grouped by frequency, and their Grüneisen parameters are weighted by heat capacity. Those, the thermal pressures and any compliances are at the volume of 0 K with zero-point motion, and the mean coefficient is the thermal pressure over three times the modulus there.", "Wavevectors q are in the reciprocal axes of the conventional cell.", "The remaining notes are on the crystal's structure and ground state.", "r²SCAN puts the magnetic metals Cr, Fe and Co too low in energy beside many of their compounds, so one that has been made can seem unstable, most of all where that element is among its competing phases.", "r²SCAN can give a metal moments that are too large, or that the real one lacks, and can choose the wrong order.", "r²SCAN's large moments on Mn made several metals' volumes over 5% too large in our tests."], "caution": "Some of these results are doubtful; see the notes after them.", "structure": {"cell": {"a": 4.05, "c": 5.414}, "sites": [["Mn", "1a", 0, 0, 0], ["Mn", "1a", 0, 0, 0.4982], ["Co", "1b", "1/3", "2/3", 0.218], ["Co", "1c", "2/3", "1/3", 0.7158], ["Ge", "1b", "1/3", "2/3", 0.7558], ["Ge", "1c", "2/3", "1/3", 0.2599]], "relaxed_in": "r²SCAN", "starting_structure": "a calculated one from the Materials Project"}, "values": {"mean_linear_expansion_at_300_K_1e-6_per_K": 11.1, "expansion_by_axis_at_300_K_1e-6_per_K": {"a": 14.2, "b": 14.2, "c": 5.0}, "thermal_pressure_by_axis_at_300_K_MPa_per_K": {"a": 5.8, "b": 5.8, "c": 2.7}, "compliances_at_0_K_per_TPa": {"S11 + S12": 3.06, "S13": -1.28, "S33": 7.29}, "mean_linear_expansion_by_temperature_1e-6_per_K": {"100 K": 6.6, "200 K": 10.1, "300 K": 11.1, "400 K": 11.5, "500 K": 11.6, "700 K": 11.8, "1000 K": 11.8, "1300 K": null}, "mean_linear_expansion_from_300_to_1000_K_1e-6_per_K": 11.7, "fully_quasi_harmonic_expansion_at_300_K_1e-6_per_K": 11.8, "mean_gruneisen_parameter_at_300_K": 1.32, "mean_frequency_by_third_of_the_modes_cm-1": {"lowest": 102, "middle": 181, "highest": 258}, "gruneisen_parameter_by_third_of_the_modes": {"lowest": 1.0, "middle": 1.4, "highest": 1.6}, "part_of_mean_expansion_by_third_of_the_modes_1e-6_per_K": {"lowest": 2.8, "middle": 4.0, "highest": 4.3}, "thermal_pressure_at_300_K_MPa_per_K": 4.0, "zero_point_swelling_percent_of_volume": 0.5, "volume_at_300_K_Å3_per_atom": 12.97, "density_at_300_K_g_per_cm3": 7.96, "static_bulk_modulus_GPa": 123, "bulk_modulus_at_0_K_GPa": 120, "bulk_modulus_at_300_K_GPa": 118, "heat_capacity_at_constant_pressure_at_300_K_J_per_K_mol_atoms": 23.9, "specific_heat_at_300_K_J_per_g_K": 0.384, "electrons_part_of_heat_capacity_J_per_K_mol_atoms": 0.3, "calculated_wavevectors": [{"at": "q = (0, 0, 1/4)", "percent_of_zone": 25.0, "modes_as_cm-1_and_gruneisen_parameter": [[35, 1.4], [35, 1.4], [63, 2.0], [94, 1.7], [94, 1.7], [127, 0.3], [157, 0.5], [176, 1.84], [176, 1.84], [184, 1.19], [198, 1.0], [203, 1.9], [203, 1.9], [257, 2.15], [268, 1.66], [268, 1.66], [281, 1.5], [281, 1.5]]}, {"at": "q = (1/2, 0, 1/4)", "percent_of_zone": 75.0, "modes_as_cm-1_and_gruneisen_parameter": [[64, -0.5], [95, 0.8], [111, 1.4], [122, 1.4], [125, 0.8], [146, 1.2], [154, 1.6], [167, 1.9], [169, 1.5], [184, 0.78], [198, 1.08], [211, 1.79], [221, 1.48], [230, 1.53], [247, 1.51], [274, 1.93], [275, 1.68], [292, 1.7]]}]}, "ground_state": {"method": "r²SCAN", "program": "dft", "energy_above_hull_meV_per_atom": 66, "magnetic_order": "antiferromagnetic", "kind_of_order_is_decided_in_this_method": false}, "notes_on_the_results": {"notes": ["As a check, a set that samples the zone more coarsely (one special wavevector, in a supercell of 24 atoms) gives a mean coefficient of 10.6 × 10⁻⁶/K and a mean Grüneisen parameter of 1.27, both at 300 K. Along an axis the two sets' coefficients differ by up to 0.7 × 10⁻⁶/K. Both sets were chosen by the learned potential PET-OMat, which gives 14.6 × 10⁻⁶/K for the mean coefficient at 300 K, on a structure that the potential relaxed and DFT didn't.", "By 1300 K its length along an axis has changed by over 1.7%, beyond which this first-order theory isn't trusted. At face value, and if the crystal stays solid, its mean coefficient is 11.8 × 10⁻⁶/K at 1300 K, which isn't counted as a result.", "In the coarser set of wavevectors, the Grüneisen parameters of the groups of modes differ by up to 0.15, and their mean frequencies by up to 9%.", "Modes with a negative Grüneisen parameter cancel 2% of what the rest adds to the mean coefficient. In the coarser set that share is 2%.", "In DFT the crystal has no imaginary mode at the wavevectors that were calculated for these numbers, near the volume that zero-point motion gives it. The electrons are smeared by 0.25 eV, which can hide an instability that comes from states near the Fermi level. The crystal is stable throughout the zone in the learned potential PET-OMat, on a structure that the potential relaxed and DFT didn't.", "A separate calculation of its harmonic spectrum, by frozen waves, found no imaginary mode at its own wavevectors.", "The remaining notes are on the crystal's structure and ground state.", "The crystal's structure is within 0.1 Å of space group P6_3mc.", "The crystal's relaxation began in space group P6_3/mmc with 6 atoms in the primitive cell, and didn't keep that symmetry.", "The crystal lies 66 meV per atom above another structure of this formula, one built by analogy with a form of MnRhGe, in space group Ima2.", "Another structure of this formula, one from the Materials Project in space group Pnma, lies 45 meV per atom below the crystal.", "The magnetic order is undecided, since the lowest states are too close to rank with confidence.", "Against the structure on which the magnetic orders were first compared, the lowest one's relaxation strains the crystal by up to 1.4% and shifts atoms by up to 0.14 Å."]}, "run_times": {"this_property": ["The learned potential PET-OMat, relaxation, and quasi-harmonic phonons in supercells (6-atom unit cell): 18 s on 4 vCPUs (AMD EPYC).", "r²SCAN single point, 92 runs (spin-polarised): from 33 s (12 atoms, 576 k-points, 534 eV cutoff) to 3.7 min (24 atoms, 96 k-points) on 16 vCPUs (Intel Xeon), summing to 2.7 h.", "Together these used 44 vCPU-hours."]}}